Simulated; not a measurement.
{"formula": "AgHfCl6", "space_group": "C2/m", "property": "band gap", "method": {"name": "HSE06, without phonons or spin–orbit coupling, but for the values that name the coupling", "program": "dft", "known_error": "We have no test on such magnets, and in our tests on 44 magnetic insulators of 3d metals HSE06 missed the measured gap by 0.7 eV on average."}, "notes": ["Whether the gap is direct is judged in the zone of the magnetic cell, which is twice as large as the crystal's primitive cell and folds its bands.", "That is with the moments along c, and is only an estimate, since a magnet's band edges may be other states in the two methods.", "The remaining notes are on the crystal's structure and ground state.", "r²SCAN+rVV10 can choose the wrong magnetic order, or give one to a crystal that really has none."], "caution": "The crystal's structure or ground state is in some doubt; see the notes after the results.", "structure": {"cell": {"a": 9.974, "b": 7.142, "c": 6.595, "beta": 111.34}, "sites": [["Ag", "2a", 0, 0, 0], ["Hf", "2c", 0, 0, 0.5], ["Cl", "4i", 0.2335, 0, 0.4748], ["Cl", "8j", 0.0766, 0.2402, 0.7937]], "relaxed_in": "r²SCAN+rVV10", "starting_structure": "a calculated one from the Alexandria database"}, "values": {"band_gap_eV": 1.43, "gap_type": "indirect", "least_direct_gap_eV": 1.49, "band_gap_with_spin_orbit_eV": 1.43, "sizes_of_the_largest_moments_within_atomic_spheres_μB": {"Ag": 0.39, "Cl": 0.13}}, "ground_state": {"method": "r²SCAN+rVV10", "program": "dft", "energy_above_hull_meV_per_atom": 59, "band_gap_eV": 0.56, "band_gap_with_spin_orbit_eV": 0.56, "magnetic_order": "antiferromagnetic"}, "notes_on_the_results": {"notes": ["Spin–orbit coupling doesn't change the gap in r²SCAN+rVV10 on this structure, and so is taken not to change HSE06's.", "The remaining notes are on the crystal's structure and ground state.", "The crystal's relaxation moved far from the starting structure."]}, "run_times": {"this_property": ["HSE06 single point with band energies (16 atoms, 18 k-points, bands at 7 k-points, spin-polarised): 71 s on 16 vCPUs (Intel Xeon)."]}}